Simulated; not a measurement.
{"formula": "NiTi4(PO4)6", "space_group": "R-3", "property": "effective masses", "method": {"name": "r²SCAN+U without spin–orbit coupling or phonons, as the bare bands' conductivity masses, averaged over each edge's carriers at 300 K", "program": "The DFT code and BoltzTraP2 26.3.1"}, "notes": ["A carrier's mass is the harmonic mean over directions.", "The distance to the next band is the least at one k-point, among the states within 0.1 eV of the edge.", "A density-of-states mass is that of one band with both spins which would hold as many carriers.", "The moments are held in their order, which a real crystal may have lost at 300 K. Another order, even of nearly the same energy, can halve or double a heavy mass.", "These masses can depend strongly on the U, and with the same U two codes differed by a quarter in one of our tests. Real carriers in such a crystal may hop as small polarons, which are left out.", "The remaining notes are on the crystal's structure and ground state.", "In our tests on oxides of divalent Mn or Ni, the gap in r²SCAN with a U was mostly too narrow, by up to 1.8 eV.", "r²SCAN+U can choose the wrong magnetic order, or give one to a crystal that really has none."], "caution": "Some of these results are doubtful; see the notes after them.", "values": {"electron_mass_mₑ": 23, "electron_masses_by_direction_mₑ": {"in the ab plane": 21, "along c": 28}, "electron_density_of_states_mass_mₑ": 15, "effective_density_of_conduction_states_at_300_K_per_cm3": 1.5e+21, "conduction_bottom_at": "Γ", "distance_to_the_next_conduction_band_of_its_spin_eV": 0.0, "distance_to_the_conduction_bottom_of_the_other_spin_eV": 0.0, "hole_mass_mₑ": 2.2, "hole_masses_by_direction_mₑ": {"in the ab plane": 1.5, "along c": 21}, "hole_density_of_states_mass_mₑ": 2.5, "effective_density_of_valence_states_at_300_K_per_cm3": 1e+20, "valence_top_at": "Γ", "distance_to_the_next_valence_band_of_its_spin_eV": 0.14, "distance_to_the_valence_top_of_the_other_spin_eV": 0.01}, "structure": {"cell": {"a": 8.578, "c": 20.483}, "sites": [["Ni", "3a", 0, 0, 0], ["Ti", "6c", 0, 0, 0.1456], ["Ti", "6c", 0, 0, 0.3692], ["P", "18f", 0.0084, 0.2927, 0.7458], ["O", "18f", 0.0072, 0.1901, 0.6859], ["O", "18f", 0.0136, 0.1931, 0.8079], ["O", "18f", 0.0298, 0.8454, 0.9246], ["O", "18f", 0.0189, 0.1958, 0.4196]], "relaxed_in": "r²SCAN+U (U = 2.4 eV on Ni and 1.4 eV on Ti)", "starting_structure": "a calculated one from the Open Quantum Materials Database"}, "ground_state": {"method": "r²SCAN+U", "program": "dft", "energy_above_hull_meV_per_atom": 2, "magnetic_order": "ferromagnetic", "kind_of_order_is_decided_in_this_method": false}, "notes_on_the_results": {"notes": ["The remaining notes are on the crystal's structure and ground state.", "The magnetic order is undecided, since the lowest states are too close to rank with confidence. The spins lie 8.4 Å or more apart and hardly couple, so they would be paramagnetic at all but the lowest temperatures."], "on_the_method": {"known_error": "We have no test on magnets or on bands as narrow as its electrons', whose masses depend strongly on the functional and the U, and whose real carriers often hop as small polarons."}}, "run_times": {"this_property": ["r²SCAN+U single point with band energies, 6 runs (35 atoms, 98 k-points, spin-polarised): from 21 s (bands at 1 k-point) to 2.4 min (bands at 320 k-points) on 16 vCPUs (AMD EPYC), summing to 7.5 min.", "BoltzTraP2, band interpolation and Boltzmann transport (35 atoms, 27 bands, 250 irreducible k-points): 11 s on 4 vCPUs (AMD EPYC).", "Together these used 2.0 vCPU-hours."]}}